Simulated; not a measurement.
{"formula": "Nb12RuAl3", "space_group": "Pmmm", "property": "Mössbauer parameters", "of": {"nucleus": "99Ru"}, "method": {"name": "r²SCAN", "program": "dft", "known_error": "In our tests its isomer shifts missed 11 measured ones by 0.06 mm/s on average, of a range of 1.9."}, "notes": ["The parameters are for atoms at rest. Velocities are for the γ ray of 89.4 keV. The coupling is eQVzz, for the excited level's tabulated quadrupole moment Q of +231 mb (Stone, IAEA, INDC(NDS)-0833, 2021).", "The isomer shift is against Ru metal, from the density at the nucleus by a straight line that is fitted to the measured shifts of 11 sites. Four of those are complex ions, which we calculated in salts of our own choice. We haven't compared this nucleus's calculated couplings with measured ones.", "Where the asymmetry is near 1, the signs and Vzz's axis say little."], "structure": {"cell": {"a": 5.174, "b": 5.162, "c": 10.354}, "sites": [["Nb", "2m", 0, 0.2544, 0], ["Nb", "2n", 0, 0.2477, 0.5], ["Nb", "2s", 0.5, 0, 0.1194], ["Nb", "2s", 0.5, 0, 0.3711], ["Nb", "4x", 0.254, 0.5, 0.2468], ["Ru", "1f", 0.5, 0.5, 0], ["Al", "1h", 0.5, 0.5, 0.5], ["Al", "2q", 0, 0, 0.252]], "relaxed_in": "r²SCAN", "starting_structure": "a calculated one from the Alexandria database"}, "values": {"sites": {"Ru": {"isomer_shift_mm_per_s": 0.17, "quadrupole_coupling_mm_per_s": 0.05, "Vzz_1e21_V_per_m2": 0.67, "asymmetry": 0.95, "Vzz_axis": "along c"}}}, "ground_state": {"method": "r²SCAN", "program": "dft", "energy_above_hull_meV_per_atom": 13, "magnetic_order": "none"}, "notes_on_the_results": {"notes": ["By Löwdin's projections, Ru's d orbitals hold 7.21 electrons, and dxy + dx²−y² − (dxz + dyz)/2 − dz² is +0.01, with z along the axis of Vzz. These counts move charge from anions to cations, so they compare only between sites with like neighbours, and to about 0.03 electron. A positive imbalance makes Vzz more positive, but uneven p orbitals, which aren't counted, often outweigh it."]}, "run_times": {"this_property": ["r²SCAN single point with electric field gradients, 2 runs (16 atoms): 16 s (320 k-points) and 25 s (648 k-points) on 16 vCPUs (Intel Xeon).", "r²SCAN single point (16 atoms, 320 k-points): 26 s on 16 vCPUs (Intel Xeon).", "Together these used 18 vCPU-minutes."]}}